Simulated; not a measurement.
{"material": "amorphous SiO₂/largely crystalline HfO₂ with an oxide layer of 50% Nb and 50% Zr", "family": "dipole layers between amorphous silica and largely crystalline hafnia", "design": {"dopant": "Nb", "codopant": "Zr", "share": 50}, "added_cations_1e14_per_cm2": {"Nb": 3.63, "Zr": 3.63}, "method": "Learned potentials made this structure. NEP89 quenched the two films, and PET-MAD relaxed them, and then, with every mass set to 25 u, melted the middle of the stack at 5000 K, held it at 3200 K for 4.5 ps, cooled it to 1400 K in 9 ps and then to 100 K, and relaxed it. r²SCAN at 500 eV (PAW, Γ point, dipole correction) then relaxed it for up to 12 steps, towards 0.12 eV/Å. Atoms tagged 0 stayed where the potentials put them, and those tagged 2 moved as one body. The undoped stacks' and crystalline oxides' values were calculated beforehand in the DFT code, with the same PAW files. A threshold shift is the vacuum step of a blank, which is the same stack with a layer of HfO₂, less this stack's.", "check_against_measurements": "This method missed its check: for six elements, differences between mean shifts were 0.32 V off, where 0.25 was allowed and predicting no change gives 0.44. That supports a large change's direction, and not its size. The other quantities are unchecked. No measured shift was compared for Nb. No measured shift was compared for Zr.", "limits": "There is no silicon channel, gate metal or fixed charge, and the layer was put at the interface by hand. The potentials have no explicit long-range electrostatics. PET-MAD's energies favour large dipoles more than r²SCAN's do, so it probably exaggerates differences between layers. The slab's free faces can set its gap. The melt's height is fixed by an assumed volume for each oxide, which the added thickness mostly repeats.", "note": "This is one small glass. Its step scatters from glass to glass by 0.6 to 1.2 V, depending on the layer, so only the mean of many is a prediction. A state's shares are as the DFT code divides it among the atoms, and another division would give other shares.", "zero_of_the_shifts": "The blank only adds HfO₂ to HfO₂, which should shift nothing, yet its vacuum step lies 0.26 ± 0.05 V from that of the stack with no layer, for an unknown cause. So the zero of these shifts is unsure by about that much, and those from the blank were mostly more negative than the measured ones. This layer's mean shift is negative from the blank and positive from the stack with no layer, so the calculation doesn't show which way it moves a threshold.", "threshold_shift_of_all_cells_V": {"mean": -0.132, "standard_error": 0.067, "cells": 126, "mean_from_the_stack_with_no_layer": 0.133}, "r2SCAN": {"vacuum_step_hafnia_less_silica_eV": -0.265, "slab_gap_eV": 2.807, "highest_filled_state_shares": {"Si": 0.0, "O": 0.95, "Hf": 0.05, "Nb": 0.0, "Zr": 0.0}, "lowest_empty_state_shares": {"Si": 0.03, "O": 0.32, "Hf": 0.0, "Nb": 0.63, "Zr": 0.01}, "threshold_shift_V": -1.71, "largest_force_left_eV_per_angstrom": 0.087, "dopants": {"Nb": {"effective_coordination_number": 4.53, "oxygen_bond_angstrom": 1.902, "share_of_its_oxygens_on_Si": 0.15, "share_of_its_oxygens_on_Hf": 0.55}, "Zr": {"effective_coordination_number": 4.89, "oxygen_bond_angstrom": 2.055, "share_of_its_oxygens_on_Si": 0.26, "share_of_its_oxygens_on_Hf": 0.47}}, "Si_O_Si_bridges": 43, "oxygens_on_one_Si": 10, "O_O_bonds": 0}, "structure_from_the_learned_potentials": {"cell_angstrom": [10.5, 10.5, 30.0], "elements": "Si Si O O O Si O Si Si O O Si O O Si O O O O O O Si O O Si Si Si Si O O O Si O O O O Si O Si O O O O O Si O O O Si O O Si O Si O O Si O O O Si O Si O O O O O Si O Si O O O O Hf O Hf O Hf O O Hf O Hf Hf O O Hf O O O Hf O Hf O Hf O O O Hf O Hf O Hf Hf O Hf O O O O O O O O O O O O Hf O O O O Hf Hf O O Hf O O O Hf Hf Hf O Hf O O Hf O O O Nb O Nb O O Zr O O Zr O O O O O O O Nb O O O Zr O O Zr Nb O", "tags": "01101100010001111011011010111101100111011111110010010011101000001100010021211111222212222112121221111122111221211121212122121212122221222111221111111111111111111111111111", "positions_angstrom": [[5.265, 9.789, 6.478], [7.57, 5.749, 9.509], [0.671, 6.252, 13.577], [4.364, 3.748, 6.882], [8.545, 5.035, 10.634], [0.468, 4.677, 13.366], [2.082, 4.79, 7.533], [4.171, 7.804, 8.491], [0.012, 1.104, 7.205], [3.311, 9.953, 12.239], [4.382, 6.175, 8.21], [0.307, 8.926, 6.213], [2.952, 1.602, 7.688], [7.044, 2.419, 16.086], [9.182, 8.788, 11.461], [5.62, 8.424, 17.143], [6.348, 5.926, 12.703], [5.263, 8.869, 7.855], [9.665, 2.474, 10.635], [9.109, 10.41, 11.236], [6.665, 4.502, 9.003], [3.662, 8.46, 11.662], [1.776, 2.934, 9.422], [0.81, 10.486, 6.316], [9.922, 1.248, 11.676], [8.231, 9.89, 6.45], [1.097, 7.778, 13.268], [6.492, 7.292, 11.823], [1.712, 3.779, 13.97], [0.971, 0.956, 12.015], [0.596, 0.721, 8.703], [5.537, 4.537, 12.627], [3.679, 2.575, 15.239], [3.448, 6.298, 5.842], [4.139, 8.991, 5.552], [7.787, 8.233, 12.083], [2.599, 0.838, 11.836], [6.85, 2.186, 10.888], [2.056, 1.378, 9.021], [2.509, 7.608, 12.429], [9.371, 8.132, 10.013], [0.344, 4.462, 11.759], [6.595, 6.817, 10.267], [4.146, 4.477, 13.426], [9.88, 4.1, 10.521], [3.271, 2.072, 12.63], [1.498, 8.148, 5.422], [10.365, 4.466, 9.009], [7.876, 1.224, 16.835], [6.758, 9.815, 5.791], [2.825, 8.132, 7.633], [6.034, 3.297, 9.933], [8.307, 6.558, 8.302], [2.994, 7.885, 6.025], [3.774, 8.156, 10.048], [2.874, 0.757, 10.231], [3.23, 3.192, 13.848], [8.932, 0.849, 6.841], [0.016, 8.455, 12.266], [9.318, 9.075, 5.524], [3.603, 5.219, 7.102], [0.397, 2.699, 7.094], [4.455, 2.186, 7.489], [5.073, 0.924, 6.652], [5.214, 4.104, 11.086], [9.804, 4.006, 14.256], [5.297, 2.321, 8.888], [10.45, 8.149, 7.631], [1.056, 3.74, 8.203], [5.182, 8.173, 12.152], [9.045, 8.014, 8.461], [8.076, 9.159, 7.883], [2.101, 5.7, 24.518], [9.441, 1.063, 16.284], [9.097, 5.699, 24.515], [8.979, 8.571, 19.223], [7.321, 9.73, 19.08], [3.883, 5.849, 20.391], [0.906, 7.073, 18.588], [7.296, 0.758, 20.417], [9.09, 2.89, 24.574], [2.096, 0.449, 24.524], [0.348, 1.741, 24.152], [0.352, 0.487, 22.569], [3.044, 1.18, 16.529], [9.103, 9.578, 23.055], [9.102, 0.45, 24.526], [0.347, 3.214, 22.766], [3.849, 6.989, 24.151], [3.962, 9.793, 19.05], [2.042, 9.781, 17.194], [5.598, 8.139, 24.578], [7.244, 5.805, 20.436], [5.594, 0.449, 24.511], [2.203, 8.67, 19.171], [7.356, 0.482, 22.568], [2.1, 4.327, 23.047], [9.059, 4.587, 20.894], [3.906, 7.234, 18.634], [2.183, 1.927, 20.727], [5.642, 8.521, 19.247], [5.53, 7.105, 20.664], [9.094, 4.324, 23.049], [7.335, 5.736, 22.568], [0.499, 6.032, 20.492], [7.103, 4.215, 16.949], [7.221, 10.342, 16.359], [5.592, 4.329, 23.051], [2.101, 2.891, 24.575], [0.289, 9.664, 19.058], [2.099, 8.141, 24.576], [0.404, 2.042, 18.936], [7.425, 4.4, 18.904], [7.364, 7.204, 18.927], [7.353, 8.46, 22.766], [3.279, 1.88, 18.453], [5.594, 5.697, 24.529], [9.11, 9.836, 20.92], [3.837, 0.48, 22.563], [9.055, 1.861, 20.699], [5.6, 9.571, 23.047], [5.591, 2.889, 24.575], [3.085, 4.738, 18.722], [3.85, 8.456, 22.758], [5.199, 7.53, 14.9], [3.844, 1.74, 24.144], [3.976, 0.77, 20.429], [3.846, 3.204, 22.75], [2.129, 4.514, 20.936], [7.348, 6.989, 24.152], [0.352, 8.46, 22.756], [0.353, 5.737, 22.564], [7.341, 3.209, 22.756], [0.304, 0.624, 20.48], [0.352, 6.993, 24.146], [2.1, 9.577, 23.049], [3.853, 5.733, 22.567], [9.186, 3.29, 19.25], [1.277, 1.156, 15.53], [0.414, 4.554, 19.064], [7.344, 1.743, 24.147], [9.104, 8.139, 24.578], [5.627, 1.809, 20.274], [5.542, 4.659, 20.897], [4.654, 6.834, 16.541], [9.308, 7.101, 20.531], [2.022, 3.175, 19.276], [2.233, 7.156, 20.688], [2.848, 6.593, 16.167], [5.848, 9.469, 15.268], [5.295, 5.133, 16.898], [4.29, 10.457, 15.657], [0.422, 9.848, 16.134], [9.175, 3.646, 17.134], [6.395, 0.332, 13.491], [5.613, 9.845, 20.955], [1.057, 8.694, 14.62], [8.796, 7.984, 14.504], [6.479, 3.375, 13.325], [9.042, 1.659, 13.019], [7.169, 1.754, 12.724], [0.053, 5.929, 16.118], [9.449, 8.533, 17.13], [7.623, 5.867, 16.018], [10.499, 2.895, 15.83], [7.925, 1.643, 18.431], [1.543, 3.518, 16.97], [1.589, 5.604, 17.336], [9.047, 7.043, 15.948], [2.072, 9.873, 20.861]]}, "structure_after_r2SCAN": {"cell_angstrom": [10.5, 10.5, 30.0], "elements": "Si Si O O O Si O Si Si O O Si O O Si O O O O O O Si O O Si Si Si Si O O O Si O O O O Si O Si O O O O O Si O O O Si O O Si O Si O O Si O O O Si O Si O O O O O Si O Si O O O O Hf O Hf O Hf O O Hf O Hf Hf O O Hf O O O Hf O Hf O Hf O O O Hf O Hf O Hf Hf O Hf O O O O O O O O O O O O Hf O O O O Hf Hf O O Hf O O O Hf Hf Hf O Hf O O Hf O O O Nb O Nb O O Zr O O Zr O O O O O O O Nb O O O Zr O O Zr Nb O", "tags": "01101100010001111011011010111101100111011111110010010011101000001100010021211111222212222112121221111122111221211121212122121212122221222111221111111111111111111111111111", "positions_angstrom": [[5.265, 9.789, 6.478], [7.568, 5.753, 9.506], [0.768, 6.303, 13.482], [4.364, 3.748, 6.882], [8.542, 5.047, 10.634], [0.494, 4.745, 13.292], [2.082, 4.79, 7.533], [4.171, 7.804, 8.491], [0.012, 1.104, 7.205], [3.332, 10.006, 12.243], [4.382, 6.175, 8.21], [0.307, 8.926, 6.213], [2.952, 1.602, 7.688], [7.356, 2.489, 15.746], [9.256, 8.809, 11.455], [5.851, 8.477, 16.993], [6.302, 6.01, 12.632], [5.263, 8.869, 7.855], [9.675, 2.494, 10.64], [9.153, 10.427, 11.248], [6.665, 4.502, 9.003], [3.736, 8.537, 11.636], [1.787, 2.936, 9.413], [0.81, 10.486, 6.316], [9.929, 1.277, 11.695], [8.231, 9.89, 6.45], [1.217, 7.821, 13.193], [6.539, 7.368, 11.778], [1.7, 3.794, 13.93], [0.984, 0.997, 12.03], [0.596, 0.721, 8.703], [5.472, 4.638, 12.557], [3.812, 2.685, 15.106], [3.448, 6.298, 5.842], [4.139, 8.991, 5.552], [7.88, 8.215, 12.09], [2.604, 0.879, 11.826], [6.867, 2.273, 10.947], [2.056, 1.378, 9.021], [2.63, 7.624, 12.378], [9.389, 8.154, 10.001], [0.397, 4.509, 11.691], [6.622, 6.868, 10.228], [4.046, 4.618, 13.292], [9.879, 4.114, 10.514], [3.277, 2.152, 12.546], [1.498, 8.148, 5.422], [10.365, 4.466, 9.009], [8.072, 1.302, 16.64], [6.758, 9.815, 5.791], [2.825, 8.132, 7.633], [6.025, 3.308, 9.941], [8.307, 6.558, 8.302], [2.994, 7.885, 6.025], [3.799, 8.193, 10.029], [2.869, 0.752, 10.223], [3.246, 3.274, 13.754], [8.932, 0.849, 6.841], [0.136, 8.494, 12.185], [9.318, 9.075, 5.524], [3.603, 5.219, 7.102], [0.397, 2.699, 7.094], [4.455, 2.186, 7.489], [5.073, 0.924, 6.652], [5.165, 4.154, 11.029], [9.812, 4.113, 14.168], [5.297, 2.321, 8.888], [10.45, 8.149, 7.631], [1.056, 3.74, 8.203], [5.284, 8.338, 12.067], [9.045, 8.014, 8.461], [8.076, 9.159, 7.883], [2.329, 5.799, 24.359], [9.662, 1.131, 16.187], [9.325, 5.799, 24.356], [9.205, 8.675, 19.105], [7.553, 9.846, 18.911], [4.119, 5.935, 20.226], [1.144, 7.148, 18.439], [7.488, 0.857, 20.263], [9.318, 2.989, 24.415], [2.324, 0.548, 24.365], [0.576, 1.84, 23.993], [0.58, 0.587, 22.41], [3.197, 1.294, 16.42], [9.331, 9.678, 22.896], [9.33, 0.55, 24.367], [0.575, 3.313, 22.607], [4.077, 7.089, 23.991], [4.175, 9.87, 18.891], [2.22, 9.92, 17.065], [5.826, 8.238, 24.418], [7.47, 5.896, 20.27], [5.822, 0.548, 24.352], [2.422, 8.765, 19.028], [7.584, 0.581, 22.409], [2.328, 4.426, 22.888], [9.275, 4.678, 20.722], [4.165, 7.298, 18.454], [2.392, 2.016, 20.599], [5.878, 8.622, 19.08], [5.757, 7.202, 20.489], [9.322, 4.424, 22.89], [7.563, 5.835, 22.409], [0.727, 6.126, 20.34], [7.324, 4.256, 16.76], [7.438, 10.41, 16.181], [5.82, 4.428, 22.892], [2.329, 2.991, 24.416], [0.521, 9.753, 18.933], [2.327, 8.241, 24.417], [0.616, 2.136, 18.802], [7.644, 4.528, 18.712], [7.611, 7.311, 18.772], [7.581, 8.559, 22.606], [3.497, 1.991, 18.329], [5.822, 5.796, 24.37], [9.324, 9.939, 20.772], [4.065, 0.579, 22.404], [9.245, 1.948, 20.5], [5.828, 9.67, 22.888], [5.819, 2.989, 24.416], [3.285, 4.827, 18.558], [4.078, 8.555, 22.599], [5.34, 7.606, 14.781], [4.072, 1.839, 23.985], [4.186, 0.853, 20.281], [4.074, 3.303, 22.591], [2.349, 4.599, 20.774], [7.576, 7.088, 23.993], [0.58, 8.559, 22.596], [0.581, 5.836, 22.404], [7.569, 3.309, 22.597], [0.518, 0.723, 20.334], [0.58, 7.092, 23.987], [2.328, 9.677, 22.89], [4.081, 5.832, 22.408], [9.381, 3.393, 19.081], [1.462, 1.224, 15.347], [0.62, 4.645, 18.906], [7.572, 1.842, 23.987], [9.332, 8.239, 24.419], [5.824, 1.906, 20.131], [5.768, 4.753, 20.722], [4.846, 6.86, 16.428], [9.549, 7.197, 20.391], [2.229, 3.266, 19.149], [2.473, 7.249, 20.527], [3.048, 6.631, 16.032], [5.991, 9.532, 15.174], [5.494, 5.141, 16.697], [4.489, 10.585, 15.629], [0.6, 9.947, 16.005], [9.393, 3.734, 16.981], [6.406, 0.437, 13.424], [5.836, 9.943, 20.786], [1.235, 8.742, 14.526], [8.988, 8.113, 14.438], [6.394, 3.52, 13.323], [9.075, 1.718, 13.034], [7.187, 1.908, 12.808], [0.218, 6.022, 15.993], [9.674, 8.634, 17.028], [7.804, 5.952, 15.905], [10.679, 2.953, 15.66], [8.02, 1.805, 18.208], [1.721, 3.56, 16.82], [1.764, 5.653, 17.191], [9.221, 7.146, 15.865], [2.304, 9.967, 20.703]]}, "run_times": ["melt and quench of 2 cells with the learned potential PET-MAD, 64 runs (170 atoms): 2,002 to 7,638 s each on 4 vCPUs (AMD EPYC, Intel Xeon).", "r²SCAN relaxation, 128 runs (170 atoms): 120 to 1,322 s each on 16 vCPUs (AMD EPYC, Intel Xeon).", "HSE06 single point, 4 runs (170 atoms): 693 to 792 s each on 16 vCPUs (AMD EPYC)."]}